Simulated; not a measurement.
{"property": "capture of carriers at a defect's level", "host": "4H-SiC", "formula": "SiC", "space_group": "P6_3mc", "defect": "Mg on a site of Si next to Mg on a site of Si", "symbol": "Mg_Si–Mg_Si", "level": "(0/-1)", "lies_on": "the hexagonal site of Si and the quasi-cubic site of Si", "method": "Every value is calculated by DFT, and not measured, in our plane-wave PAW DFT code. Each is under its method's name: the screened hybrid HSE06; DD-r²SCAN, which is r²SCAN with a share of 1/ε∞ = 0.151 of unscreened exact exchange; the middle-range hybrid HISS; or plain r²SCAN, whose gap is too narrow. The cell has 160 sites, on r²SCAN's lattice, with a shifted 2×2×2 k-mesh and smooth cutoffs centred on 390 eV (HSE06, DD-r²SCAN, HISS and r²SCAN). Each charge's start came from a search of many sites, shapes and spins in r²SCAN and HSE06, on an earlier build. HSE06 relaxed those starts. To find two states that a downhill path joins, one charge's structure is then given the other charge and relaxed. Each method relaxed both states at those spins, and followed each along the line through the minima, with closed shells kept unpolarised. Lower electronic states were searched for at both minima's structures, and not at the other points. The points take a looser SCF tolerance than the default, which moved a test's energy by under 0.2 meV. Where the carrier leaves its orbital on the defect, the difference of the two curves is extended as a straight line. Levels have Kumagai and Oba's correction (Phys. Rev. B 89, 195205), and count from that method's own band edges. The ions beyond the cell are added, as a second vibration that a point charge displaces, to the relaxation energies, Huang–Rhys factors, light, barriers and cross-sections. Cross-sections follow Alkauskas, Yan and Van de Walle (Phys. Rev. B 90, 075202), on each method's anharmonic curves. All take HSE06's electron–phonon coupling with the bands within 26 meV of the edge, uncorrected for the cell's charge, and a point charge's Sommerfeld factor at HSE06's harmonic mean mass. That analysis is by our own code. There is no spin–orbit coupling, dispersion term, vibrational entropy or narrowing of the gap by vibrations.", "lab_check": {"result": "This kind missed most of the marks that were set before it was compared with measurements. Only its levels passed. The figures are HSE06's, mostly for Si, Ge and GaN, and no gate oxide or silicon nitride was checked.", "levels": "Passed in HSE06 and DD-r²SCAN, and missed in the other two. 55 of 57 were found, and missed by 0.13 eV on average (10% of the gap), and by up to 0.67. DD-r²SCAN's missed by 0.13, HISS's by 0.18 and r²SCAN's by 0.28. Differences within a host missed by 0.14 eV, which is 90% of their mean size, though those over 0.2 eV had the right sign in 93% of pairs. The only three in oxides (Ga₂O₃ and ZnO) were all about 0.4 eV too shallow (34 to 71% of their depth). HSE06's gaps of GaN and AlN are 8% too narrow, and the other hybrids' 5 to 16% too wide. Oxides' gaps may be further off.", "relaxation_energies": "Missed. 20 were too large by 0.17 eV on average (53% of the measured mean), as an offset and not a factor, and the other hybrids' were larger still. In GaN about 0.07 eV of that comes from how the measured ones are defined. Changes within a host were good to 28%, and those over 0.1 eV had the right sign in 96% of pairs. Ten phonon energies were 37% too low, largely as they leave out the ions beyond the cell.", "light": "Missed. All 16 energies were too low, by 0.45 eV on average (17%; DD-r²SCAN's missed by 12% and HISS's by 11%) and by up to 1.3 in ZnO, though changes over 0.2 eV within a host all had the right sign. Ten widths in GaN were within 11% on average, but their order was unreliable.", "cross_sections": "Missed badly. 30 of 44 got a value. The 16 that release under three times their relaxation energy were off by a median factor of 10, and by up to 10⁵. The other 14 were off by a median factor of about 6,000, and by up to 10¹⁰ or more, nearly all too low, as were all 7 at attractive centres.", "barriers": "Missed. The cross-sections' own had a value for only 11, which missed by 0.02 eV on average, or as much as their size. Of the 16 classical barriers on the curves, 8 were under 0.1 eV, and the rest were 0.12 to 2.3 eV. So a high barrier or a small cross-section here doesn't show that the real capture is slow."}, "known_error": "A random sample, of 69 levels of 25 defects, was repeated in HSE06 in a cell about twice as large, at one k-point. In gaps over 2 eV the levels moved by 0.3% of the gap on average, the relaxation energies by 1.5% of their mean and the barriers by 5% of theirs. In narrower gaps those were 1.3%, 7% and 27%, the last mostly in a few cases. Cross-sections typically moved under twofold, but at worst by over 10⁵ (in Ge). By the later, fuller set of those repeats, about one in nine distances between the minima, and one in seven Huang–Rhys factors, moved by 10% or more. Searching 26 crossings in all coordinates changed their barriers by about 20% of their mean, and lowered 5 by over 0.1 eV. In a small cell, VASP's HSE06 repeated 172 sums of the two relaxation energies to 0.3% of their mean in the wider gaps, and to 0.5% in the narrower. In one more it ended in another electronic state, and was 55% higher. A barrier that rests on an extended curve is rough. Searching 61 defects again, with three times the random moves, found a lower state at 7 of their 183 stable charges (4%).", "definitions": "Q is the mass-weighted distance along the straight line from the higher charge's minimum (x = 0) to the lower's (x = 1). A charge's relaxation energy is its energy at the other's structure above its own minimum. Its phonon energy is from the cell's curvature along Q about that minimum, and its Huang–Rhys factor counts the phonons in its relaxation. A barrier on the curves is the least classical energy at which the two states meet, with the carrier at its band's edge. Tunnelling or a crossing off the line can make a real activation energy far lower, and a repulsive centre's field adds to it. Marcus's is (released − λ)²/4λ, for the mean relaxation energy λ, where the two are within twofold. A capture is inverted if it releases more than the final charge's relaxation energy. Light's energies are vertical ones, between the level and that band's edge. They're given where they lie in the gap and both charges keep the carrier on the defect, and don't show that it glows. A width is at half height, for a Gaussian. It takes one vibration along the line for all those in the cell, and so is narrower than they would give wherever soft and stiff ones both take part. A cross-section is for direct capture by many phonons alone, into one final structure, and is the coefficient over √(3kT/m), with the density-of-states mass. It leaves out capture through excited or hydrogen-like states, other vibrations, Auger capture and light, so a real one can be far larger. The carrier is taken to be in its band, though many oxides trap holes by themselves. A host's atom between the sites, with an empty site beside it, has sometimes just swung aside by about 1 Å, with its bonds whole. A small v is a vacancy.", "notes_with_values_in_HSE06_unless_they_name_another_method": ["Some of these results are doubtful; see the notes after them."], "band_gap_eV": {"HSE06": 3.14, "DD-r²SCAN": 3.5, "HISS": 3.68, "r²SCAN": 2.61}, "level_above_valence_band_eV": {"HSE06": 0.58, "DD-r²SCAN": 0.71, "HISS": 0.8, "r²SCAN": 0.4}, "distance_between_the_minima_u½Å": {"HSE06": 0.73, "DD-r²SCAN": 0.77, "HISS": 0.86, "r²SCAN": 0.87}, "longest_move_of_an_atom_Å": {"HSE06": 0.08, "DD-r²SCAN": 0.07, "HISS": 0.08, "r²SCAN": 0.07}, "part_of_each_relaxation_energy_from_ions_beyond_the_cell_eV": 0.09, "states": [{"charge": 0, "net_spin_μB": 2, "structure_in_HSE06": "One Mg lies on a 4-fold site of Si, with 4 C at 2.04 to 2.18 Å. One Mg lies on a 4-fold site of Si, with 4 C at 2.05 to 2.16 Å. Those two atoms are 3.07 Å apart.", "relaxation_energy_eV": {"HSE06": 0.26, "DD-r²SCAN": 0.29, "HISS": 0.4, "r²SCAN": 0.2}, "phonon_energy_meV": {"HSE06": 53, "DD-r²SCAN": 56, "HISS": 60, "r²SCAN": 50}, "Huang_Rhys_factor": {"HSE06": 3.9, "DD-r²SCAN": 4.3, "HISS": 5.9, "r²SCAN": 3.0}}, {"charge": -1, "net_spin_μB": 3, "structure_in_HSE06": "One Mg lies on a 4-fold site of Si, with 4 C at 2.05 to 2.16 Å. One Mg lies on a 4-fold site of Si, with 4 C at 2.05 to 2.17 Å. Those two atoms are 3.09 Å apart.", "relaxation_energy_eV": {"HSE06": 0.28, "DD-r²SCAN": 0.32, "HISS": 0.42, "r²SCAN": 0.22}, "phonon_energy_meV": {"HSE06": 57, "DD-r²SCAN": 60, "HISS": 63, "r²SCAN": 51}, "Huang_Rhys_factor": {"HSE06": 4.2, "DD-r²SCAN": 4.7, "HISS": 5.9, "r²SCAN": 3.4}}], "electron_capture": {"reaction": "Mg_Si–Mg_Si(0) + e⁻ → Mg_Si–Mg_Si(-1)", "centre": "neutral", "energy_released_eV": {"HSE06": 2.56, "DD-r²SCAN": 2.79, "HISS": 2.89, "r²SCAN": 2.21}, "barrier_rests_on_an_extended_curve_in": "HSE06, DD-r²SCAN, HISS and r²SCAN", "barrier_on_the_curves_eV": {"HSE06": "over 2.5", "DD-r²SCAN": "over 2.5", "HISS": "over 2.5", "r²SCAN": "over 2.5"}, "Marcus's_barrier_eV": {"HSE06": "over 2.5", "DD-r²SCAN": "over 2.5", "HISS": "over 2.5", "r²SCAN": "over 2.5"}, "emitted_light_eV": {"HSE06": 2.28, "DD-r²SCAN": 2.47, "HISS": 2.47, "r²SCAN": 1.99}, "its_width_at_0_K_eV": {"HSE06": 0.34, "DD-r²SCAN": 0.36, "HISS": 0.4, "r²SCAN": 0.28}, "absorbed_light_that_frees_the_carrier_eV": {"HSE06": 2.82, "DD-r²SCAN": 3.08, "HISS": 3.29, "r²SCAN": 2.41}, "doubts_on_the_cross_section": "In HSE06 the capture releases over three times its relaxation energy, where one vibration gives far too little, and other routes usually take over.", "direct_multiphonon_cross_section_at_300_K_cm²": {"HSE06": "under 1e-24", "DD-r²SCAN": "under 1e-24", "HISS": "under 1e-24", "r²SCAN": "under 1e-24"}, "in_HSE06": {"coupling_eV_per_u½Å": 0.026, "coupling_taken_at": "Mg_Si–Mg_Si(0)", "Sommerfeld_factor_at_300_K": 1.0}}, "hole_capture": {"reaction": "Mg_Si–Mg_Si(-1) + h⁺ → Mg_Si–Mg_Si(0)", "centre": "attractive", "energy_released_eV": {"HSE06": 0.58, "DD-r²SCAN": 0.71, "HISS": 0.8, "r²SCAN": 0.4}, "barrier_rests_on_an_extended_curve_in": "HSE06, DD-r²SCAN and HISS", "barrier_on_the_curves_eV": {"r²SCAN": 0.08}, "Marcus's_barrier_eV": {"HSE06": 0.09, "DD-r²SCAN": 0.14, "HISS": 0.09, "r²SCAN": 0.04}, "emitted_light_eV": {"HSE06": 0.32, "DD-r²SCAN": 0.42, "HISS": 0.39, "r²SCAN": 0.19}, "its_width_at_0_K_eV": {"DD-r²SCAN": 0.32}, "absorbed_light_that_frees_the_carrier_eV": {"HSE06": 0.86, "DD-r²SCAN": 1.03, "HISS": 1.21, "r²SCAN": 0.62}, "doubts_on_the_cross_section": "A value over 2.6e-14 cm² passes what s-wave scattering allows at 300 K, so it only shows that the capture is very fast.", "direct_multiphonon_cross_section_at_300_K_cm²": {"HSE06": 9.3e-14, "DD-r²SCAN": 3.6e-14, "HISS": 1e-13, "r²SCAN": 2.1e-13}, "its_range_among_the_hybrids_in_decades": 0.4, "in_HSE06": {"coupling_eV_per_u½Å": 0.12, "coupling_taken_at": "Mg_Si–Mg_Si(0)", "Sommerfeld_factor_at_300_K": 13.0, "coefficient_at_300_K_cm³_per_s": 8.5e-07, "cross_section_cm²": {"150 K": 1.6e-13, "450 K": 7.6e-14}, "its_activation_energy_near_300_K_eV": -0.02}}, "agreement_between_methods": {"the_level_lies": {"in the gap's lower half": "HSE06, DD-r²SCAN, HISS and r²SCAN"}, "the_lower_barrier_on_the_curves_is": {"the hole's": "HSE06, DD-r²SCAN, HISS and r²SCAN"}, "the_electron's_capture_is": {"inverted": "HSE06, DD-r²SCAN, HISS and r²SCAN"}, "the_hole's_capture_is": {"inverted": "HSE06, DD-r²SCAN, HISS and r²SCAN"}, "range_of_λ_among_the_hybrids_as_percent_of_its_mean": 43}, "atoms_in_HSE06": {"orbital_that_takes_the_carrier": "By Löwdin's projections at x = 0.5 and one k-point, which can make like atoms differ, it has 48% on C7 (mostly p), 9% on C3 (mostly p) and 5% on C8 (mostly p), and 6% on the half of the atoms that is furthest from the defect.", "bonds_and_near_distances_that_change_most_Å_from_0_to_-1": ["C7–Mg1 2.175 → 2.086", "C3–Mg2 2.113 → 2.069", "Si1–C7 1.881 → 1.837", "Si3–C7 1.853 → 1.819", "C5–Mg1 2.134 → 2.160", "C7–Si2 1.856 → 1.832"], "columns": "atom | place at x = 0, in Å from the defect's middle | move to x = 1, in Å | moments at x = 0 and 1, in μB | Bader charges likewise", "nearest_atoms": ["Mg1 | -0.74 0.43 -1.28 | -0.02 0.04 0.03 | 0.04 0.10 | 1.62 1.62", "Mg2 | 0.74 -0.43 1.28 | 0.01 -0.01 0.01 | 0.11 0.11 | 1.61 1.62", "C1 | 0.92 1.45 -1.90 | 0.01 -0.01 0.01 | 0.01 0.02 | -2.85 -2.89", "C2 | 0.75 -2.37 0.62 | 0.01 0.00 0.00 | 0.04 0.03 | -2.87 -2.88", "C3 | -1.04 0.59 0.77 | 0.05 -0.02 0.05 | 0.45 0.52 | -2.35 -2.40", "C4 | 0.73 -0.39 3.37 | 0.01 -0.01 0.01 | 0.12 0.11 | -2.77 -2.81", "C5 | -0.80 -1.61 -1.92 | 0.00 0.02 0.01 | 0.43 0.44 | -2.45 -2.46", "C6 | 2.51 0.60 0.59 | 0.01 0.00 0.00 | 0.44 0.45 | -2.45 -2.45", "C7 | -2.55 1.47 -1.88 | 0.05 -0.04 0.01 | -0.38 0.12 | -2.44 -2.80", "Si1 | -2.36 1.36 -3.75 | -0.01 0.00 0.04 | -0.03 0.02 | 2.85 2.86", "Si2 | -2.33 3.17 -1.17 | -0.02 -0.05 -0.03 | -0.02 0.01 | 2.87 2.87", "Si3 | -3.93 0.45 -1.17 | 0.02 0.03 -0.03 | -0.03 0.01 | 2.87 2.88", "C8 | -3.88 4.03 -1.83 | 0.00 0.01 0.00 | -0.03 0.02 | -2.81 -2.85"]}, "curves_in_HSE06": {"columns": "x | Q in u½Å | the cell's energy in eV above its own minimum, of Mg_Si–Mg_Si(0) | of Mg_Si–Mg_Si(-1). Brackets mark a point that the curve leaves out, as one charge's electrons are changing their state there or before it, and a dash one that wasn't obtained.", "points": ["-3.69 | -2.70 | 2.583 | (3.304)", "-2.70 | -1.98 | 1.395 | (2.095)", "-1.78 | -1.30 | 0.604 | (1.206)", "-0.89 | -0.65 | 0.148 | (0.620)", "0.00 | 0.00 | 0.000 | 0.196", "0.25 | 0.18 | 0.011 | 0.113", "0.50 | 0.37 | 0.044 | 0.051", "0.75 | 0.55 | 0.097 | 0.013", "1.00 | 0.73 | 0.168 | 0.000", "1.83 | 1.34 | (0.383) | 0.149", "2.65 | 1.94 | – | 0.612", "3.47 | 2.54 | – | 1.410", "4.31 | 3.16 | – | 2.610"]}, "host_crystal": {"primitive_cell_Å": ["3.0779 0.0000 0.0000", "-1.5390 2.6655 0.0000", "0.0000 0.0000 10.0772"], "supercell_matrix": [[0, 4, 0], [2, -1, -1], [-5, -2, 0]], "nearest_image_Å": 12.3, "means_over_directions_in_r²SCAN": {"optical_permittivity": 6.64, "static_permittivity": 10.0, "mean_longitudinal_optical_phonon_meV": 121}, "masses_of_one_band_and_valley_in_HSE06": {"electron": {"density_of_states": 0.35, "harmonic_mean": 0.34}, "hole": {"density_of_states": 1.6, "harmonic_mean": 0.68}}}, "notes_on_the_results": {"notes_with_values_in_HSE06_unless_they_name_another_method": ["This Mg_Si–Mg_Si(0) lies 0.08 eV above the lowest that was found at that charge, and so is metastable. The level between the two charges' lowest states is at 0.66 eV from the valence band's edge.", "Mg_Si–Mg_Si(0) has opposed moments, and may be a broken-symmetry stand-in for its true spin state.", "In the search for starts Mg_Si–Mg_Si(-1) had another spin within 0.1 eV, so its spin is undecided.", "In HSE06, DD-r²SCAN, HISS and r²SCAN Mg_Si–Mg_Si(-1) changes its electronic state on the way to the conduction band, probably as its remaining hole hops to the carrier's atom. Its curve is extended from before that change."]}, "run_times": ["HSE06 relaxation and search for lower electronic states in our DFT code, 4 runs (160 atoms): 29 to 38 s each on one H100.", "HSE06 in our DFT code: both charges' relaxations, the points of both curves, and the searches for lower electronic states (160 atoms): 246 s on one H100.", "HSE06 relaxation of the perfect supercell, and band edges in the primitive cell, in our DFT code (160 atoms): 12 s on one H200.", "HSE06 electron–phonon couplings with the band edges in our DFT code (160 atoms): 128 s on one H100.", "DD-r²SCAN in our DFT code: both charges' relaxations, the points of both curves, and the searches for lower electronic states (160 atoms): 306 s on one H100.", "DD-r²SCAN relaxation of the perfect supercell, and band edges in the primitive cell, in our DFT code (160 atoms): 15 s on one H100.", "HISS in our DFT code: both charges' relaxations, the points of both curves, and the searches for lower electronic states (160 atoms): 311 s on one H100.", "HISS relaxation of the perfect supercell, and band edges in the primitive cell, in our DFT code (160 atoms): 33 s on one H200.", "r²SCAN in our DFT code: both charges' relaxations, the points of both curves, and the searches for lower electronic states (160 atoms): 1,486 s on 32 vCPUs (Intel Xeon 6975P-C).", "r²SCAN relaxation of the perfect supercell, and band edges in the primitive cell, in our DFT code (160 atoms): 17 s on 32 vCPUs (AMD EPYC)."]}